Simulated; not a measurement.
{"material": "amorphous Al₀.₉Zn₀.₁O₁.₄₅ on monolayer WS₂", "family": "amorphous insulators on monolayer channels", "design": {"channel": "WS2", "host": "Al", "guest": "Zn", "share": 0.1, "nitrogen": 0}, "what": "one periodic stack of amorphous Al₀.₉Zn₀.₁O₁.₄₅ and monolayer WS₂, with two interfaces", "formula": "Al50W12Zn6H8O85S24", "method": "A stack is periodic, with one perfect trigonal prismatic sheet of 12 formula units between the two faces of a film of the insulator. The film was melted and quenched alone by the learned potential PET-MAD, with every mass set to 25 u, and four hydrogens on each face, which extra anions balance (two H₂O in an oxide). Restraints kept it within 21 Å, the anions apart, and each hydrogen on an anion near its face. That potential, with D3's dispersion, laid the sheet on the film and set the stack's height. Then r²SCAN+rVV10 relaxed its atoms for up to about eight steps at Γ, and r²SCAN at one other k-point lined up the sheet and the film's middle by the potentials at their atoms. The insulator's edges are medians over 6 cells of the glass alone, which PET-MAD quenched and r²SCAN relaxed. They are from PBE0 with 1/ε∞ of exact exchange, in one snapshot of PET-MAD's zero-point and 300 K vibrations. The sheet is cut from the 2H crystal, as r²SCAN+rVV10 relaxes that. Its edges are the free sheet's in HSE06, each moved as spin–orbit coupling moves r²SCAN's. The code is our DFT code, but for the crystal, the spin–orbit shifts and the glass's ε∞, which are VASP's.", "check_against_measurements": {"summary": "This method failed its check, against 20 barriers for holes by photoemission on MoS₂ and WS₂ of one or more layers. A change of insulator was 1.31 eV off (root mean square), where 0.5 was allowed and predicting no change gives 1.28. The values were 1.0 eV off, and the worst, one each of TiO₂ and ZnO, 2.5 eV. Three changes of channel on silica were 0.95 eV off, against 0.57. Six conduction edges by internal photoemission were from 0.4 eV too low to 1.4 eV too high. These figures are from before hydrogen was tethered to the anions in the melt. The channel's gap, which the barrier for electrons subtracts, is unchecked, as are the density, the permittivity and the bonds.", "properties": {}}, "caveats": ["The barriers rest on the dipoles of the film's faces, which the potential and the assumed amount of hydrogen set, and the standard errors leave that out. The potential feels no long-range field, and nothing keeps a film unpolarised. So a stack's barriers are for the film's middle, between faces whose own can differ by 2 eV. An insulator that is grown on a sheet may meet it quite differently, and its screening of the sheet's gap isn't included.", "A stack has a gap if r²SCAN gives it over 0.3 eV at its one k-point. The others are averaged in, and the mean is unsound if they are the majority.", "By our own rule, a cell is partly crystallised if its cations' strongest Bragg peak is over half a perfect crystal's. Glassy ones have 0.15 to 0.4 of it, and some lie between.", "The hybrid's gaps of these glasses can miss those of real films by about 2 eV either way. Silica's is 9.9 eV against a measured 8.9 (Afanas'ev and Stesmans, 2000).", "The quick quench leaves defects in some films, such as molecules of water, or silicon with under four anions."], "against_photoemission": "This very pair wasn't compared. In the check's Al₂O₃ on monolayer WS₂, the barrier for holes is 0.32 eV above one group's measured value. This design may miss by another amount.", "this_stack": {"electron_barrier_ev": 1.366, "hole_barrier_ev": 3.363, "r2scan_gap_at_one_k_point_ev": 2.429}, "mean_of_all_stacks": {"electron_barrier_ev": 1.627, "hole_barrier_ev": 3.103, "percent_with_a_gap": 100.0}, "partly_crystallised": false, "strongest_bragg_peak_of_the_cations": 0.28, "closest_pair_across_without_hydrogen": {"atoms": "S–O", "angstrom": 2.94}, "hydrogens_on_no_anion": 0, "quench_ps": 13.8, "structure_from_learned_potential": {"lattice_angstrom": [[10.97, 0.0, 0.0], [-5.485, 9.5, 0.0], [0.0, 0.0, 27.108]], "sites_fractional": [["W", 0.17, 0.6641, 0.0531], ["S", 0.8372, 0.3323, 0.9961], ["S", 0.8365, 0.3315, 0.1113], ["W", 0.3362, 0.9977, 0.0529], ["S", 0.0023, 0.6649, 0.9962], ["S", 0.0045, 0.6659, 0.111], ["W", 0.1694, 0.1647, 0.0534], ["S", 0.8357, 0.8307, 0.996], ["S", 0.8369, 0.832, 0.1115], ["W", 0.3367, 0.4988, 0.0539], ["S", 0.0033, 0.165, 0.9958], ["S", 0.0041, 0.1652, 0.1114], ["W", 0.5034, 0.831, 0.053], ["S", 0.1701, 0.4977, 0.9959], ["S", 0.1698, 0.4987, 0.1114], ["W", 0.5046, 0.3323, 0.0538], ["S", 0.1698, 0.9985, 0.9955], ["S", 0.1703, 0.9992, 0.1103], ["W", 0.67, 0.6647, 0.0541], ["S", 0.3374, 0.3323, 0.9968], ["S", 0.3369, 0.3314, 0.111], ["W", 0.8368, 0.9982, 0.0536], ["S", 0.5039, 0.6638, 0.9959], ["S", 0.5031, 0.6658, 0.1114], ["W", 0.6704, 0.1646, 0.0534], ["S", 0.336, 0.8307, 0.9952], ["S", 0.3366, 0.8306, 0.11], ["W", 0.8364, 0.498, 0.0539], ["S", 0.5038, 0.1655, 0.9956], ["S", 0.5027, 0.1641, 0.1106], ["W", 0.003, 0.8322, 0.0535], ["S", 0.6707, 0.4989, 0.9967], ["S", 0.6709, 0.4987, 0.1117], ["W", 0.0035, 0.3314, 0.0537], ["S", 0.6706, 0.9981, 0.9957], ["S", 0.6692, 0.9977, 0.1109], ["Al", 0.8539, 0.7886, 0.584], ["Al", 0.1368, 0.9575, 0.6368], ["Al", 0.2168, 0.6962, 0.3316], ["O", 0.2357, 0.5672, 0.4649], ["O", 0.3107, 0.356, 0.481], ["O", 0.1966, 0.439, 0.6482], ["O", 0.7392, 0.5858, 0.4734], ["O", 0.8169, 0.6129, 0.5663], ["O", 0.647, 0.8916, 0.3116], ["O", 0.8193, 0.7236, 0.2959], ["Al", 0.4876, 0.1948, 0.3178], ["Zn", 0.4665, 0.6845, 0.7176], ["O", 0.3658, 0.2104, 0.362], ["O", 0.6308, 0.4563, 0.6362], ["O", 0.5112, 0.8306, 0.5445], ["O", 0.0406, 0.8093, 0.4565], ["Al", 0.3494, 0.358, 0.7515], ["O", 0.1458, 0.115, 0.6648], ["O", 0.0933, 0.1099, 0.4162], ["O", 0.117, 0.4754, 0.8217], ["Al", 0.3723, 0.1448, 0.5531], ["O", 0.8858, 0.5342, 0.8174], ["O", 0.4607, 0.6286, 0.6454], ["Al", 0.6061, 0.7643, 0.5092], ["Al", 0.9734, 0.4912, 0.3496], ["O", 0.7643, 0.1288, 0.6942], ["O", 0.8879, 0.9708, 0.7027], ["O", 0.6632, 0.682, 0.702], ["O", 0.4515, 0.8521, 0.7084], ["O", 0.8103, 0.0901, 0.411], ["Zn", 0.5496, 0.2833, 0.6794], ["O", 0.148, 0.2119, 0.3162], ["Al", 0.7868, 0.519, 0.7622], ["O", 0.1833, 0.7767, 0.2809], ["O", 0.9319, 0.7985, 0.8482], ["O", 0.4346, 0.3759, 0.6971], ["Al", 0.0935, 0.7781, 0.7319], ["Al", 0.1478, 0.8996, 0.5074], ["O", 0.7648, 0.9157, 0.4934], ["Al", 0.9151, 0.3356, 0.5857], ["Zn", 0.0222, 0.8117, 0.2865], ["O", 0.7254, 0.3653, 0.7278], ["Al", 0.5513, 0.4277, 0.8477], ["O", 0.1536, 0.2445, 0.7548], ["O", 0.8684, 0.369, 0.3926], ["O", 0.3868, 0.5517, 0.5572], ["O", 0.951, 0.8173, 0.6425], ["O", 0.6733, 0.538, 0.8911], ["Zn", 0.4873, 0.7022, 0.2968], ["O", 0.3933, 0.4833, 0.2991], ["O", 0.5988, 0.3857, 0.3247], ["Al", 0.7619, 0.5564, 0.3268], ["Al", 0.3835, 0.8822, 0.5559], ["O", 0.6669, 0.7294, 0.5692], ["Al", 0.415, 0.403, 0.242], ["O", 0.4906, 0.0713, 0.5444], ["O", 0.4143, 0.7749, 0.239], ["O", 0.1385, 0.7657, 0.7943], ["Zn", 0.7727, 0.8384, 0.3369], ["O", 0.3278, 0.5102, 0.7549], ["Al", 0.3405, 0.8879, 0.2502], ["Al", 0.1481, 0.2558, 0.6282], ["O", 0.9632, 0.554, 0.4934], ["Al", 0.2021, 0.1745, 0.2569], ["Al", 0.6787, 0.4451, 0.576], ["Al", 0.8707, 0.0452, 0.5374], ["O", 0.8388, 0.6194, 0.3881], ["Al", 0.8315, 0.3072, 0.7017], ["O", 0.091, 0.6681, 0.3758], ["O", 0.3904, 0.2347, 0.2654], ["O", 0.2119, 0.0318, 0.853], ["O", 0.6668, 0.5424, 0.7983], ["O", 0.2537, 0.991, 0.5878], ["O", 0.1387, 0.5004, 0.3274], ["Zn", 0.8092, 0.4541, 0.4446], ["O", 0.3251, 0.7555, 0.6116], ["Al", 0.0656, 0.074, 0.725], ["Al", 0.7032, 0.66, 0.4213], ["O", 0.4603, 0.0287, 0.2884], ["O", 0.243, 0.3168, 0.2192], ["Al", 0.0646, 0.6108, 0.8315], ["Al", 0.8367, 0.0411, 0.6478], ["O", 0.1584, 0.655, 0.7006], ["Al", 0.3513, 0.5156, 0.4459], ["O", 0.9151, 0.4102, 0.6475], ["Al", 0.0129, 0.7711, 0.3939], ["Al", 0.3457, 0.1944, 0.8524], ["Al", 0.8919, 0.0105, 0.4388], ["O", 0.2042, 0.8919, 0.683], ["O", 0.6467, 0.9293, 0.6368], ["O", 0.6012, 0.5875, 0.3679], ["O", 0.1036, 0.9933, 0.244], ["O", 0.0925, 0.92, 0.3526], ["O", 0.5013, 0.3355, 0.5491], ["Al", 0.1341, 0.5955, 0.5051], ["Al", 0.9003, 0.6718, 0.5054], ["O", 0.9705, 0.2148, 0.6245], ["Al", 0.7377, 0.1949, 0.407], ["Al", 0.5536, 0.7714, 0.6021], ["O", 0.8853, 0.5159, 0.3025], ["Al", 0.4639, 0.4162, 0.3534], ["O", 0.8158, 0.1684, 0.5475], ["O", 0.2517, 0.2583, 0.5798], ["O", 0.0985, 0.491, 0.5653], ["Al", 0.09, 0.8945, 0.8196], ["Al", 0.2209, 0.399, 0.3309], ["O", 0.7513, 0.3373, 0.5674], ["Al", 0.2693, 0.5612, 0.597], ["O", 0.3952, 0.7858, 0.3424], ["O", 0.8797, 0.9688, 0.5938], ["Al", 0.1436, 0.4023, 0.767], ["O", 0.4127, 0.3059, 0.7997], ["O", 0.5276, 0.2477, 0.8649], ["O", 0.1213, 0.6387, 0.8909], ["O", 0.3708, 0.357, 0.8812], ["Al", 0.1764, 0.1044, 0.3624], ["O", 0.3198, 0.4298, 0.387], ["O", 0.6871, 0.2413, 0.4644], ["Al", 0.0798, 0.4859, 0.6765], ["O", 0.9905, 0.842, 0.54], ["Al", 0.1766, 0.1781, 0.4728], ["Al", 0.3746, 0.394, 0.5418], ["O", 0.5028, 0.1009, 0.6634], ["O", 0.0806, 0.943, 0.7563], ["O", 0.5571, 0.5421, 0.2141], ["O", 0.5356, 0.6473, 0.459], ["Al", 0.5485, 0.5352, 0.6652], ["O", 0.0043, 0.3828, 0.7308], ["O", 0.8239, 0.8438, 0.4066], ["O", 0.596, 0.1246, 0.3632], ["Al", 0.6734, 0.1908, 0.5255], ["O", 0.0101, 0.118, 0.4972], ["Al", 0.5859, 0.0111, 0.6797], ["O", 0.259, 0.0854, 0.4989], ["O", 0.299, 0.9566, 0.1995], ["Al", 0.8461, 0.7863, 0.6975], ["O", 0.9037, 0.6772, 0.7285], ["Al", 0.8032, 0.6285, 0.849], ["Al", 0.5412, 0.9623, 0.332], ["O", 0.2288, 0.7916, 0.5199], ["Al", 0.3003, 0.806, 0.6719], ["H", 0.3702, 0.0473, 0.1879], ["H", 0.4395, 0.7615, 0.2063], ["H", 0.163, 0.9754, 0.2208], ["H", 0.6504, 0.5898, 0.228], ["H", 0.3734, 0.3691, 0.9168], ["H", 0.5613, 0.2431, 0.8974], ["H", 0.1709, 0.4842, 0.8511], ["H", 0.1104, 0.6963, 0.9151]]}, "structure_after_r2scan": {"lattice_angstrom": [[10.97, 0.0, 0.0], [-5.485, 9.5, 0.0], [0.0, 0.0, 27.108]], "sites_fractional": [["W", 0.2522, 0.739, 0.053], ["S", 0.9186, 0.4064, 0.9951], ["S", 0.9179, 0.4046, 0.111], ["W", 0.4181, 0.0721, 0.0525], ["S", 0.0848, 0.74, 0.9961], ["S", 0.0856, 0.7398, 0.1111], ["W", 0.2512, 0.2397, 0.0525], ["S", 0.9183, 0.905, 0.995], ["S", 0.9184, 0.9064, 0.111], ["W", 0.4186, 0.573, 0.0531], ["S", 0.0847, 0.2396, 0.9946], ["S", 0.0847, 0.2385, 0.1108], ["W", 0.5858, 0.9055, 0.0519], ["S", 0.2517, 0.5721, 0.9952], ["S", 0.2517, 0.5721, 0.1111], ["W", 0.5862, 0.4064, 0.0529], ["S", 0.2515, 0.0728, 0.9946], ["S", 0.2523, 0.0751, 0.1102], ["W", 0.7522, 0.7387, 0.0532], ["S", 0.4194, 0.4071, 0.9955], ["S", 0.4184, 0.4054, 0.1106], ["W", 0.9186, 0.0725, 0.0525], ["S", 0.5858, 0.7379, 0.9947], ["S", 0.5853, 0.74, 0.1107], ["W", 0.7519, 0.2388, 0.0526], ["S", 0.4178, 0.9051, 0.9944], ["S", 0.4209, 0.9059, 0.1098], ["W", 0.9183, 0.5722, 0.0535], ["S", 0.5851, 0.2393, 0.9947], ["S", 0.5848, 0.2385, 0.1105], ["W", 0.0852, 0.9069, 0.0532], ["S", 0.7537, 0.5732, 0.9955], ["S", 0.7515, 0.572, 0.1115], ["W", 0.0848, 0.4054, 0.053], ["S", 0.7525, 0.0729, 0.9944], ["S", 0.7515, 0.0718, 0.1103], ["Al", 0.836, 0.7712, 0.5849], ["Al", 0.1167, 0.9448, 0.6373], ["Al", 0.2032, 0.677, 0.3319], ["O", 0.2178, 0.5485, 0.4658], ["O", 0.2926, 0.338, 0.4815], ["O", 0.1739, 0.423, 0.6499], ["O", 0.7218, 0.5699, 0.4745], ["O", 0.7988, 0.5945, 0.5673], ["O", 0.6333, 0.8726, 0.3093], ["O", 0.8049, 0.7053, 0.2968], ["Al", 0.4732, 0.1757, 0.3175], ["Zn", 0.4419, 0.666, 0.7175], ["O", 0.3503, 0.19, 0.3618], ["O", 0.6074, 0.4371, 0.6361], ["O", 0.4962, 0.8128, 0.544], ["O", 0.0239, 0.7899, 0.4574], ["Al", 0.3234, 0.3397, 0.7511], ["O", 0.1223, 0.0999, 0.6658], ["O", 0.077, 0.0924, 0.4154], ["O", 0.0925, 0.4583, 0.8218], ["Al", 0.3568, 0.1248, 0.5523], ["O", 0.8583, 0.5117, 0.817], ["O", 0.4371, 0.6096, 0.645], ["Al", 0.5905, 0.744, 0.5098], ["Al", 0.959, 0.4727, 0.3498], ["O", 0.7425, 0.1125, 0.6941], ["O", 0.8626, 0.9536, 0.7023], ["O", 0.6396, 0.6645, 0.702], ["O", 0.4302, 0.8351, 0.7083], ["O", 0.7913, 0.0702, 0.412], ["Zn", 0.5242, 0.2635, 0.6792], ["O", 0.1349, 0.1935, 0.3156], ["Al", 0.7604, 0.4993, 0.762], ["O", 0.1682, 0.7572, 0.2816], ["O", 0.8997, 0.7727, 0.8473], ["O", 0.4121, 0.3583, 0.6974], ["Al", 0.0687, 0.7595, 0.7311], ["Al", 0.13, 0.8819, 0.5081], ["O", 0.7492, 0.8951, 0.494], ["Al", 0.8955, 0.3195, 0.5857], ["Zn", 0.0069, 0.7919, 0.2869], ["O", 0.6997, 0.3456, 0.7274], ["Al", 0.5206, 0.4029, 0.8471], ["O", 0.1264, 0.2271, 0.7546], ["O", 0.8534, 0.3495, 0.3926], ["O", 0.3694, 0.5362, 0.5571], ["O", 0.9311, 0.8018, 0.6438], ["O", 0.6416, 0.5092, 0.8913], ["Zn", 0.4752, 0.6821, 0.2925], ["O", 0.3757, 0.4614, 0.3005], ["O", 0.5847, 0.3665, 0.3257], ["Al", 0.746, 0.5381, 0.328], ["Al", 0.3689, 0.8626, 0.555], ["O", 0.6493, 0.7112, 0.5708], ["Al", 0.4045, 0.3908, 0.2426], ["O", 0.4736, 0.0516, 0.5435], ["O", 0.3959, 0.7533, 0.2381], ["O", 0.1104, 0.7462, 0.7939], ["Zn", 0.7567, 0.8199, 0.337], ["O", 0.3028, 0.4924, 0.7543], ["Al", 0.3232, 0.8668, 0.2493], ["Al", 0.124, 0.2406, 0.6294], ["O", 0.9449, 0.5343, 0.4944], ["Al", 0.1918, 0.1591, 0.2557], ["Al", 0.6588, 0.4268, 0.5764], ["Al", 0.8542, 0.028, 0.5371], ["O", 0.8247, 0.6011, 0.3894], ["Al", 0.8086, 0.2909, 0.7014], ["O", 0.0775, 0.649, 0.3765], ["O", 0.3808, 0.2199, 0.2646], ["O", 0.1774, 0.0115, 0.8523], ["O", 0.6385, 0.519, 0.7983], ["O", 0.2342, 0.9795, 0.5885], ["O", 0.1229, 0.4805, 0.3277], ["Zn", 0.7945, 0.437, 0.4443], ["O", 0.31, 0.7422, 0.6116], ["Al", 0.0389, 0.0561, 0.7253], ["Al", 0.6881, 0.6432, 0.4217], ["O", 0.4438, 0.0086, 0.2872], ["O", 0.2357, 0.3016, 0.2177], ["Al", 0.0374, 0.592, 0.8314], ["Al", 0.8152, 0.0245, 0.6475], ["O", 0.136, 0.642, 0.6992], ["Al", 0.3342, 0.4979, 0.4466], ["O", 0.8919, 0.394, 0.647], ["Al", 0.9996, 0.7519, 0.3946], ["Al", 0.3128, 0.1733, 0.853], ["Al", 0.8754, 0.9916, 0.4387], ["O", 0.1834, 0.8792, 0.6838], ["O", 0.626, 0.9121, 0.6366], ["O", 0.5879, 0.5682, 0.3682], ["O", 0.0922, 0.9762, 0.2448], ["O", 0.0778, 0.9001, 0.3534], ["O", 0.4787, 0.3154, 0.5502], ["Al", 0.1166, 0.5773, 0.5061], ["Al", 0.8831, 0.653, 0.5065], ["O", 0.9467, 0.1987, 0.6252], ["Al", 0.7204, 0.176, 0.4064], ["Al", 0.5345, 0.754, 0.6022], ["O", 0.8707, 0.4998, 0.3035], ["Al", 0.4491, 0.397, 0.3541], ["O", 0.8003, 0.1528, 0.5463], ["O", 0.2257, 0.2465, 0.5807], ["O", 0.082, 0.4757, 0.5666], ["Al", 0.0576, 0.8724, 0.819], ["Al", 0.2053, 0.3792, 0.3319], ["O", 0.7298, 0.3176, 0.5671], ["Al", 0.2541, 0.5442, 0.5988], ["O", 0.3821, 0.7665, 0.3415], ["O", 0.8613, 0.9529, 0.5938], ["Al", 0.1187, 0.3856, 0.7672], ["O", 0.3822, 0.2839, 0.7997], ["O", 0.4939, 0.2223, 0.8648], ["O", 0.0907, 0.6194, 0.891], ["O", 0.3409, 0.3375, 0.8809], ["Al", 0.161, 0.0848, 0.362], ["O", 0.304, 0.4104, 0.388], ["O", 0.6688, 0.2242, 0.4635], ["Al", 0.0565, 0.4722, 0.6759], ["O", 0.9732, 0.8238, 0.541], ["Al", 0.1596, 0.1607, 0.4721], ["Al", 0.3523, 0.3755, 0.5428], ["O", 0.4803, 0.0817, 0.6631], ["O", 0.0483, 0.9207, 0.7557], ["O", 0.5431, 0.55, 0.2222], ["O", 0.5181, 0.6293, 0.459], ["Al", 0.5262, 0.5169, 0.6652], ["O", 0.9813, 0.3706, 0.7308], ["O", 0.8075, 0.826, 0.4065], ["O", 0.5803, 0.1045, 0.3619], ["Al", 0.6568, 0.1733, 0.5246], ["O", 0.9929, 0.0987, 0.4965], ["Al", 0.5651, 0.9935, 0.6798], ["O", 0.2414, 0.0675, 0.4987], ["O", 0.2803, 0.933, 0.1982], ["Al", 0.8234, 0.7698, 0.6984], ["O", 0.8783, 0.6565, 0.7282], ["Al", 0.7727, 0.6021, 0.8498], ["Al", 0.5266, 0.9424, 0.3301], ["O", 0.2116, 0.7743, 0.5206], ["Al", 0.2808, 0.795, 0.6715], ["H", 0.3481, 0.0308, 0.1922], ["H", 0.4175, 0.7353, 0.2055], ["H", 0.1464, 0.9533, 0.221], ["H", 0.6364, 0.5977, 0.2362], ["H", 0.3518, 0.3584, 0.916], ["H", 0.5324, 0.2207, 0.8966], ["H", 0.1451, 0.4659, 0.8516], ["H", 0.0976, 0.6894, 0.9138]]}, "definitions": "The barrier for holes is the channel's valence edge less the insulator's, and that for electrons is the insulator's conduction edge less the channel's. By our own rule, the glass's valence edge passes over one filled level for every 20 anions, which in oxides usually puts it 0.2 to 0.7 eV under the highest, and with nitrogen can put it further. Its conduction edge passes over up to as many empty levels that are spread over fewer than ten atoms.", "run_times": ["r²SCAN and HSE06 on the channel in our DFT code, 2 runs (3 to 12 atoms): 22 to 28 s each on 16 vCPUs (AMD EPYC, Intel Xeon).", "melt, quench and vibrations of the glass with PET-MAD, 6 runs (125 atoms): 2,875 to 2,987 s each on 4 vCPUs (AMD EPYC).", "r²SCAN relaxation of the glass in our DFT code, 6 runs (125 atoms): 141 to 419 s each on 16 vCPUs (AMD EPYC, Intel Xeon).", "levels of the glass in our DFT code, once with HSE06 and twice with dielectric-dependent PBE0, 6 runs (125 atoms): 167 to 326 s each on 16 vCPUs (AMD EPYC, Intel Xeon).", "melt and quench of the film with PET-MAD, 16 runs (149 atoms): 845 to 3,243 s each on 4 vCPUs (AMD EPYC, Intel Xeon).", "relaxation of the sheet on the film with PET-MAD and D3, 16 runs (185 atoms): 452 to 925 s each on 4 vCPUs (AMD EPYC).", "r²SCAN+rVV10 relaxation of the stack in our DFT code, 16 runs (185 atoms): 41 to 260 s each on 16 vCPUs (AMD EPYC, Intel Xeon)."]}